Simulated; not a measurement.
{"formula": "K4Nb2S11", "space_group": "Pca2_1", "property": "relaxed structure and ground state", "method": {"name": "RPBE", "program": "dft", "in_general": "The crystal is relaxed with density functional theory in a plane-wave PAW code, using RPBE, a GGA functional, with spin. DFT starts from a learned potential's guess (PET-MAD or PET-OMat) where that lies near the starting structure, and from the starting structure too where the guess goes far. A few collinear magnetic orders are tried wherever a moment survives, and the relaxation keeps the starting symmetry unless such an order lowers it. All this is at 0 K, for perfectly ordered crystals, without zero-point energy, spin–orbit coupling, a Hubbard U or long-range dispersion forces."}, "structure": {"cell": {"a": 13.976, "b": 7.824, "c": 19.119}, "sites": [["K", "4a", 0.0403, 0.2286, 0], ["K", "4a", 0.0976, 0.1891, 0.2887], ["K", "4a", 0.2222, 0.7836, 0.1425], ["K", "4a", 0.2261, 0.6971, 0.89], ["Nb", "4a", 0.0467, 0.2586, 0.734], ["Nb", "4a", 0.1112, 0.1903, 0.5552], ["S", "4a", 0.0128, 0.4564, 0.6347], ["S", "4a", 0.0083, 0.035, 0.6432], ["S", "4a", 0.0447, 0.7604, 0.9975], ["S", "4a", 0.0677, 0.377, 0.4513], ["S", "4a", 0.0946, 0.7469, 0.2915], ["S", "4a", 0.0846, 0.5659, 0.7198], ["S", "4a", 0.1412, 0.0258, 0.7886], ["S", "4a", 0.1586, 0.2618, 0.839], ["S", "4a", 0.1728, 0.9614, 0.4988], ["S", "4a", 0.2493, 0.3811, 0.0724], ["S", "4a", 0.2244, 0.2164, 0.6569]], "relaxed_in": "RPBE", "starting_structure": "a measured one from the Crystallography Open Database", "before_relaxation": {"space_group": "Pca2_1", "cell": {"a": 13.107, "b": 7.471, "c": 17.966}, "sites": [["K", "4a", 0.0452, 0.2098, 0], ["K", "4a", 0.0868, 0.179, 0.2975], ["K", "4a", 0.2196, 0.805, 0.1467], ["K", "4a", 0.2297, 0.6535, 0.8939], ["Nb", "4a", 0.0589, 0.259, 0.7413], ["Nb", "4a", 0.1165, 0.2082, 0.5527], ["S", "4a", 0.0139, 0.4718, 0.6401], ["S", "4a", 0.019, 0.0261, 0.6455], ["S", "4a", 0.0513, 0.7569, 0.9962], ["S", "4a", 0.0571, 0.4064, 0.4484], ["S", "4a", 0.084, 0.744, 0.3036], ["S", "4a", 0.0963, 0.5806, 0.7279], ["S", "4a", 0.1587, 0.0143, 0.7973], ["S", "4a", 0.179, 0.2597, 0.8488], ["S", "4a", 0.1853, 0.9848, 0.4884], ["S", "4a", 0.2408, 0.4174, 0.0695], ["S", "4a", 0.2427, 0.2385, 0.656]]}}, "values": {"volume_Å3_per_atom": 30.74, "density_g_per_cm3": 2.21, "formation_energy_eV_per_atom": -0.888, "band_gap_eV": 1.5, "least_direct_gap_eV": 1.5, "magnetic_order": "none"}, "measured": ["Measured at 293 K: a = 13.107 Å, b = 7.471 Å and c = 17.966 Å (European Journal of Solid State and Inorganic Chemistry 33, 527, 1996; COD 4030817). The relaxed volume is 18.8% larger. In the measured cell, the relaxed fractional coordinates put the farthest atom 0.34 Å from its measured place. One K atom's nearest neighbours in the measured crystal include S at 3.12 Å, and in the relaxed one those two lie 3.67 Å apart."], "notes_on_the_results": {"notes": ["Relaxed K₄Nb₂S₁₁: space group Pca2_1, 68 atoms in the primitive cell, 30.74 Å³ per atom, 2.21 g/cm³", "Neighbours: K1 and K4 have 7 S at 3.16 to 3.99 Å [more S from 4.16 Å]. K2 has 8 S at 3.45 to 3.87 Å [2 more S at 4.33 to 4.36 Å]. K3 has 9 S at 3.37 to 3.88 Å [1 more S at 4.25 Å]. Nb1 and Nb2 have 7 S (6 at 2.26 to 2.55 and 1 at 2.91 to 2.92 Å) [distorted NbS₇ pentagonal bipyramid]. S1 and S11 have 1 S at 2.09 to 2.10 Å, 2 Nb (1 at 2.49 to 2.51 and 1 at 2.91 to 2.92 Å) and 2 K at 3.48 to 3.79 Å. S2 has 2 Nb at 2.52 and 2.53 Å (90° apart) and 3 K (1 at 3.49, 1 at 3.52 and 1 at 3.61 Å). S3 and S8 have 1 S at 2.10 Å, 1 Nb at 2.47 to 2.55 Å (S–S–Nb 64 to 67°) and 3 K at 3.30 to 3.72 Å. S4 and S10 have 1 S at 2.10 Å, 1 Nb at 2.48 to 2.54 Å (S–S–Nb 64 to 66°) and 2 K at 3.44 to 3.56 Å. S5 and S9 have 1 Nb at 2.26 Å and 3 K at 3.16 to 3.46 Å. S6 has 1 S at 2.09 Å, 1 Nb at 2.48 Å (S–S–Nb 66°) and 3 K (1 at 3.45, 1 at 3.52 and 1 at 3.94 Å). S7 has 1 S at 2.10 Å, 1 Nb at 2.48 Å (S–S–Nb 67°) and 4 K at 3.43 to 3.88 Å. The shortest Nb–Nb distance is 3.57 Å.", "Formation energy: −0.888 eV per atom, from bcc K (space group Im-3m), bcc Nb (space group Im-3m) and orthorhombic S₈ (space group Fddd).", "Magnetism: no moments survive from a start with parallel spins.", "Band gap (RPBE): 1.50 eV, direct, at the zone-boundary point k = (0, 0.5, 0). The conduction bands are as low at a point near k = (0.39, 0.5, 0), to within 0.01 eV. Here k is in the reciprocal axes of the conventional cell."]}, "run_times": {"this_calculation": ["The learned potential PET-MAD, first guess at the structure, which DFT may not use (68 atoms): 13 s on 4 vCPUs (Intel Xeon).", "RPBE single point, 2 runs (68 atoms): 26 s (6 k-points, spin-polarised) and 1.8 min (24 k-points) on 16 vCPUs.", "RPBE relaxation (68 atoms, 6 k-points, 9 steps): 48 s on 16 vCPUs (AMD EPYC).", "RPBE single point with band energies, 3 runs (68 atoms, 6 k-points): from 60 s (bands at 24 k-points) to 3.1 min (bands at 35 k-points) on 16 vCPUs, summing to 5.8 min.", "Together these used 2.4 vCPU-hours."]}}